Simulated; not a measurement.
{"formula": "(NH4)4Rh(NO3)Cl6", "space_group": "R32", "property": "lattice thermal conductivity", "of": {"temperature_K": 300}, "method": {"name": "harmonic phonons by finite displacements in r²SCAN+rVV10", "program": "Our DFT code for the forces and phonopy 4.13 for the interpolation, with our own scripts for the force constants and sums", "known_error": "In our tests of r²SCAN, 11 of 136 crystals with a measured structure had an imaginary mode, and in 7 crystals whose lowest mode was at 20i to 73i cm⁻¹, VASP's lay within 9 cm⁻¹ of it."}, "notes": ["The low modes, which move whole molecules or free atoms against one another, weren't tested against measurement.", "Wavevectors q are in the reciprocal axes of the conventional cell.", "The remaining notes are on the crystal's structure and ground state.", "In a crystal of molecules, the gap in r²SCAN+rVV10 was typically 35 to 45% narrower than by G₀W₀ in our tests."], "caution": "Some of these results are doubtful; see the notes after them.", "values": {"conductivity_W_per_m_K": null}, "structure": {"cell": {"a": 6.821, "c": 24.566}, "sites": [["Rh", "3a", 0, 0, 0], ["O", "9e", 0.8163, 0, 0.5], ["N", "3b", 0, 0, 0.5], ["N", "6c", 0, 0, 0.1674], ["N", "6c", 0, 0, 0.379], ["H", "6c", 0, 0, 0.1256], ["H", "6c", 0, 0, 0.3372], ["H", "18f", 0.0015, 0.1445, 0.3916], ["H", "18f", 0.091, 0.1646, 0.1805], ["Cl", "18f", 0.0132, 0.4995, 0.6094]], "relaxed_in": "r²SCAN+rVV10", "starting_structure": "a measured one from the Crystallography Open Database"}, "ground_state": {"method": "r²SCAN+rVV10", "program": "our DFT code", "energy_above_hull_meV_per_atom": 97, "magnetic_order": "none"}, "notes_on_the_results": {"notes": ["No conductivity was calculated, since the Boltzmann equation needs every phonon to be real.", "There are imaginary modes at 4 of the 4 wavevectors that were calculated. The lowest calculated mode is 144i cm⁻¹ at q = (0, 1/2, 1). It has 91% of its kinetic energy on H. H moves furthest. So the crystal would distort at 0 K, unless zero-point motion prevents it. Heat can make such a structure stable, which harmonic phonons can't show."]}, "run_times": {"this_property": ["Our DFT code, r²SCAN+rVV10 single point, 147 runs: from 10 s (31 atoms, 128 k-points) to 92 s (62 atoms, 64 k-points) on 16 vCPUs, summing to 92 min.", "Our DFT code, r²SCAN DFPT permittivity and Born charges with their ground state (31 atoms, 4×4×4 k-mesh, further k-points of its own for the field's response): 14 s on 16 vCPUs (AMD EPYC).", "phonopy, phonon spectrum and thermal properties from given force constants (31 atoms): 12 s on 4 vCPUs (AMD EPYC).", "phonopy, phonon density of states from given force constants (31 atoms): 6 s on 4 vCPUs (AMD EPYC).", "Together these used 25 vCPU-hours."]}}